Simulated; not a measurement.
{"formula": "Ir6Zn5Ga", "space_group": "Immm", "property": "orbital make-up of the electronic states", "method": {"name": "r²SCAN, with Löwdin's projections of the states", "program": "our DFT code", "known_error": "In our tests on 61 crystals, our DFT code and VASP agreed within 0.05 eV on a centre and 1 point on a share nine times in ten, but another choice of orbitals often changes a share by 10 to 60% of itself, and typically moves a centre by 0.1 eV, or by 0.3 for an early metal's d and 0.7 for a metal's p."}, "notes": ["Our DFT code projects the states on free atoms' orbitals, made orthogonal by Löwdin's method, and our own script averages over energy, so counts and shares are approximate.", "A shell's centre is the mean energy of the middle 80% of its filled states, over all its element's atoms, and its marks are the means around their 10% and 90% points. Its count includes its share of the bonds, so a formally empty shell has one too.", "In our tests against measurement (in arXiv:1505.05245 and arXiv:2007.11150), r²SCAN put the d states of Zn and Cd 1.6 to 3.2 eV too high.", "Energies are from the Fermi level, and states are counted down to −12 eV, or −17 for Zn 3d, Ga 4s and Ga 4p. A shell may have gaps between its marks, so its centre is a mean and needn't be a level. Weight in a distant band can pull a mark far out, and the centre too.", "Densities of states are of both spins, and are converged to about 5%, except beside narrow peaks and in dips. Those at the Fermi level are averaged over about 0.1 eV, so beside a steep edge they take in its tail.", "The rest of the states lies in shells that aren't named, such as most elements' outer s, or in no orbital, as between the atoms. Most metals' empty p shells aren't projected on, so their neighbours' counts and shares take in part of that weight.", "These states are calculated without spin–orbit coupling, which would split Ir 5d."], "values": {"filled_shells": {"Ir 5d": {"electrons_per_atom": 8.4, "centre_eV": -2.34, "lower_mark_eV": -5.6, "upper_mark_eV": -0.5}, "Zn 3d": {"electrons_per_atom": 9.9, "centre_eV": -6.83, "lower_mark_eV": -7.3, "upper_mark_eV": -5.6}, "Ga 4s": {"electrons_per_atom": 1.2, "centre_eV": -7.68, "lower_mark_eV": -9.9, "upper_mark_eV": -3.3}, "Ga 4p": {"electrons_per_atom": 2.5, "centre_eV": -4.48, "lower_mark_eV": -7.8, "upper_mark_eV": -1.3}}, "states_at_the_fermi_level_per_eV_per_atom": 0.47, "mean_states_per_eV_per_atom_in_ranges_from_the_fermi_level": {"−1.5 to 0 eV": 1.11, "−0.3 to 0 eV": 0.92, "0 to 0.3 eV": 0.32, "0 to 1.5 eV": 0.22}, "shares_at_the_fermi_level_percent": {"Ir 5d": 80, "Zn 3d": 3, "Ga 4p": 3, "Ga 4s": 1, "the rest": 14}, "states_at_the_fermi_level_per_eV_per_atom_of_its_element": {"Ir 5d": 0.75, "Zn 3d": 0.033, "Ga 4s": 0.029, "Ga 4p": 0.17}}, "structure": {"cell": {"a": 4.249, "b": 6.012, "c": 12.748}, "sites": [["Ir", "4g", 0, 0.2534, 0], ["Ir", "8l", 0, 0.2483, 0.3348], ["Zn", "2b", 0, 0.5, 0.5], ["Zn", "4i", 0, 0, 0.1665], ["Zn", "4j", 0.5, 0, 0.3304], ["Ga", "2c", 0.5, 0.5, 0]], "relaxed_in": "r²SCAN", "starting_structure": "a calculated one from the Alexandria database"}, "ground_state": {"method": "r²SCAN", "program": "our DFT code", "energy_above_hull_meV_per_atom": 37, "magnetic_order": "none"}, "notes_on_the_results": {"notes": ["Within 1.5 eV of the Fermi level the density of states, per eV and atom and averaged over about 0.1 eV, is highest (1.36) at −0.55 eV. It stays above half of that from −2.33 to −0.08 eV, which reaches beyond those 1.5 eV. Within 1.5 eV of the Fermi level it is lowest (0.13) at +1.45 eV."]}, "run_times": {"this_property": ["Our DFT code, r²SCAN single point with density of states (12 atoms, 9×9×9 k-mesh, 16×16×16 k-mesh for the density of states): 44 s on 16 vCPUs (AMD EPYC)."]}}